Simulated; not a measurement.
{"formula": "Sr6Sn2O", "space_group": "P2_1/c", "property": "relaxed structure and formation energy", "method": {"name": "r²SCAN", "program": "dft", "known_error": "On alloys and other crystals with few anions or none in our tests, it missed measured formation enthalpies by 0.05 eV per atom and volumes by 1.5% on average. Its competing phases and elements may have used one too. Put on one zero, their energies agreed within 0.13 meV per atom in nine of ten, but about one magnetic run in fifty ended in another state."}, "notes": ["The values with spin–orbit coupling rest on a further run, with no atom moved. All the others leave it out.", "The hull is built from a list of measured and predicted phases of these elements, in the same method. Most of those were relaxed by a learned potential and then loosely by DFT, which in a few left the potential's cell as it was.", "A label such as Sr1 counts that element's sites, in the structure's order.", "Our list of phases has no other structure of this formula, so none was compared."], "caution": "Some of these results are doubtful; see the notes after them.", "structure": {"cell": {"a": 7.499, "b": 7.459, "c": 12.954, "beta": 125.36}, "sites": [["Sr", "4e", 0.1986, 0.2381, 0.4749], ["Sr", "4e", 0.2357, 0.7244, 0.4743], ["Sr", "4e", 0.2921, 0.0028, 0.2428], ["Sn", "4e", 0.2473, 0.0127, 0.7498], ["O", "2a", 0, 0, 0]], "relaxed_in": "r²SCAN", "before_relaxation": {"source": "a calculated one from the Alexandria database", "space_group": "P2_1/c", "cell": {"a": 7.538, "b": 7.51, "c": 13.043, "beta": 125.3}, "sites": [["Sr", "4e", 0.1944, 0.2344, 0.474], ["Sr", "4e", 0.238, 0.7211, 0.473], ["Sr", "4e", 0.2945, 0.0038, 0.243], ["Sn", "4e", 0.2465, 0.016, 0.7499], ["O", "2a", 0, 0, 0]]}}, "values": {"formation_energy_eV_per_atom": -1.125, "energy_above_hull_meV_per_atom": 69, "cohesive_energy_eV_per_atom": 3.36, "band_gap_eV": 0.28, "gap_is_direct": false, "least_direct_gap_eV": 0.57, "density_g_per_cm3": 4.38, "volume_Å3_per_atom": 32.83, "magnetic_order": "none", "formation_energy_with_spin_orbit_eV_per_atom": -1.126, "band_gap_with_spin_orbit_eV": 0.28, "least_direct_gap_with_spin_orbit_eV": 0.49, "dimensions_of_bonding": 3, "is_polar": false, "nearest_neighbours_Å": {"Sr–O": 2.59, "Sr–Sn": 3.4}, "neighbours": {"Sr1": "1 O at 2.59 Å, 4 Sn at 3.45 to 4.13 Å and 8 Sr at 3.64 to 3.91 Å", "Sr2": "1 O at 2.59 Å, 4 Sn at 3.45 to 4.12 Å and 8 Sr at 3.64 to 3.91 Å", "Sr3": "1 O at 2.59 Å, 4 Sn at 3.40 to 4.10 Å and 8 Sr at 3.66 to 3.88 Å", "Sn": "12 Sr at 3.40 to 4.13 Å", "O": "6 Sr at 2.59 Å [OSr₆ octahedron]"}, "lowest_mixture_of_other_formulas": [{"formula": "Sr3SnO", "space_group": "Pm-3m", "share_of_atoms": 0.556, "formation_energy_eV_per_atom": -1.698, "structure_is_from": "the Materials Project"}, {"formula": "Sr2Sn", "space_group": "Pnma", "share_of_atoms": 0.333, "formation_energy_eV_per_atom": -0.753, "structure_is_from": "the Materials Project"}, {"formula": "Sr", "share_of_atoms": 0.111}], "energy_above_that_mixture_meV_per_atom": 69}, "notes_on_the_results": {"notes": ["DFT reaches this structure both by itself and after a learned potential has taken the relaxation's first steps. No distortion of lower symmetry was looked for, except any that an order of spins or orbitals brings, so the crystal may be unstable against one.", "With a gap as narrow as this crystal's, r²SCAN can put the wrong valley lowest, as it does in Ge.", "The formation energy is relative to fcc Sr (ferromagnetic in r²SCAN, unlike the real metal; the moments lower it by about 8 meV per atom), grey Sn and O₂ molecules.", "No moments survive from a start with parallel spins.", "The band gap is indirect, from the zone-boundary point k = (0.5, 0, 0) to Γ. The least direct gap lies at Γ. Here k is in the reciprocal axes of the conventional cell.", "In r²SCAN, a gap as narrow as this crystal's is often half the real one, or less."]}, "run_times": {"relaxation_and_ground_state": ["The learned potential PET-MAD, first guess at the structure, which DFT may not use (18 atoms): 19 s on 4 vCPUs (AMD EPYC).", "r²SCAN single point, 4 runs (18 atoms): from 13 s (24 k-points, light settings) to 37 s (18 k-points, spin-polarised) on 4 vCPUs (AMD EPYC), summing to 1.8 min.", "r²SCAN single point, 2 runs (18 atoms): 9 s (24 k-points, spin-polarised, light settings) and 11 s (72 k-points) on 16 vCPUs (AMD EPYC).", "r²SCAN relaxation, 2 runs (18 atoms): 8 s (18 k-points, 3 steps) and 23 s (36 k-points, 7 steps) on 16 vCPUs (AMD EPYC).", "r²SCAN single point with band energies, 3 runs (18 atoms, 36 k-points): from 10 s (bands at 20 k-points) to 22 s (bands at 97 k-points) on 16 vCPUs (AMD EPYC), summing to 46 s.", "r²SCAN+SOC single point with band energies (18 atoms, 24 k-points, bands at 12 k-points): 40 s on 16 vCPUs (AMD EPYC).", "Together these used 45 vCPU-minutes."]}}